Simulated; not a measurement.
{"material": "amorphous B₀.₈Al₀.₂O₁.₅ on monolayer WS₂", "family": "amorphous insulators on monolayer channels", "design": {"channel": "WS2", "host": "B", "guest": "Al", "share": 0.2, "nitrogen": 0}, "what": "one periodic stack of amorphous B₀.₈Al₀.₂O₁.₅ and monolayer WS₂, with two interfaces", "formula": "Al11W12B45H8O88S24", "method": "A stack is periodic, with one perfect trigonal prismatic sheet of 12 formula units between the two faces of a film of the insulator. The film was melted and quenched alone by the learned potential PET-MAD, with every mass set to 25 u, and four hydrogens on each face, which extra anions balance (two H₂O in an oxide). Restraints kept it within 21 Å, the anions apart, and each hydrogen on an anion near its face. That potential, with D3's dispersion, laid the sheet on the film and set the stack's height. Then r²SCAN+rVV10 relaxed its atoms for up to about eight steps at Γ, and r²SCAN at one other k-point lined up the sheet and the film's middle by the potentials at their atoms. The insulator's edges are medians over 6 cells of the glass alone, which PET-MAD quenched and r²SCAN relaxed. They are from PBE0 with 1/ε∞ of exact exchange, in one snapshot of PET-MAD's zero-point and 300 K vibrations. The sheet is cut from the 2H crystal, as r²SCAN+rVV10 relaxes that. Its edges are the free sheet's in HSE06, each moved as spin–orbit coupling moves r²SCAN's. The code is our DFT code, but for the crystal, the spin–orbit shifts and the glass's ε∞, which are VASP's.", "check_against_measurements": {"summary": "This method failed its check, against 20 barriers for holes by photoemission on MoS₂ and WS₂ of one or more layers. A change of insulator was 1.31 eV off (root mean square), where 0.5 was allowed and predicting no change gives 1.28. The values were 1.0 eV off, and the worst, one each of TiO₂ and ZnO, 2.5 eV. Three changes of channel on silica were 0.95 eV off, against 0.57. Six conduction edges by internal photoemission were from 0.4 eV too low to 1.4 eV too high. These figures are from before hydrogen was tethered to the anions in the melt. The channel's gap, which the barrier for electrons subtracts, is unchecked, as are the density, the permittivity and the bonds.", "properties": {}}, "caveats": ["The barriers rest on the dipoles of the film's faces, which the potential and the assumed amount of hydrogen set, and the standard errors leave that out. The potential feels no long-range field, and nothing keeps a film unpolarised. So a stack's barriers are for the film's middle, between faces whose own can differ by 2 eV. An insulator that is grown on a sheet may meet it quite differently, and its screening of the sheet's gap isn't included.", "A stack has a gap if r²SCAN gives it over 0.3 eV at its one k-point. The others are averaged in, and the mean is unsound if they are the majority.", "By our own rule, a cell is partly crystallised if its cations' strongest Bragg peak is over half a perfect crystal's. Glassy ones have 0.15 to 0.4 of it, and some lie between.", "The hybrid's gaps of these glasses can miss those of real films by about 2 eV either way. Silica's is 9.9 eV against a measured 8.9 (Afanas'ev and Stesmans, 2000).", "The quick quench leaves defects in some films, such as molecules of water, or silicon with under four anions."], "this_stack": {"electron_barrier_ev": 3.283, "hole_barrier_ev": 3.944, "r2scan_gap_at_one_k_point_ev": 2.461}, "mean_of_all_stacks": {"electron_barrier_ev": 3.099, "hole_barrier_ev": 4.127, "percent_with_a_gap": 100.0}, "partly_crystallised": false, "strongest_bragg_peak_of_the_cations": 0.148, "closest_pair_across_without_hydrogen": {"atoms": "S–O", "angstrom": 2.98}, "hydrogens_on_no_anion": 0, "quench_ps": 14.7, "structure_from_learned_potential": {"lattice_angstrom": [[10.97, 0.0, 0.0], [-5.485, 9.5, 0.0], [0.0, 0.0, 28.215]], "sites_fractional": [["W", 0.1662, 0.6664, 0.0543], ["S", 0.8326, 0.3338, 0.9996], ["S", 0.8323, 0.3326, 0.1101], ["W", 0.3339, 0.0, 0.0541], ["S", 0.999, 0.666, 0.9991], ["S", 0.9999, 0.6672, 0.1099], ["W", 0.1671, 0.1671, 0.0539], ["S", 0.8327, 0.8323, 0.9987], ["S", 0.8327, 0.8335, 0.1093], ["W", 0.3324, 0.4994, 0.0541], ["S", 0.9987, 0.1677, 0.9993], ["S", 0.9989, 0.1656, 0.1082], ["W", 0.4993, 0.8326, 0.0538], ["S", 0.1664, 0.5, 0.9987], ["S", 0.1655, 0.4994, 0.1094], ["W", 0.4988, 0.3325, 0.0542], ["S", 0.1662, 0.9992, 0.9991], ["S", 0.1663, 0.0004, 0.1092], ["W", 0.6658, 0.666, 0.0541], ["S", 0.3329, 0.3332, 0.9986], ["S", 0.332, 0.3332, 0.1096], ["W", 0.8315, 0.9986, 0.0537], ["S", 0.4994, 0.6656, 0.9986], ["S", 0.4996, 0.6666, 0.1092], ["W", 0.666, 0.1665, 0.0544], ["S", 0.3328, 0.8329, 0.9987], ["S", 0.3335, 0.8333, 0.1095], ["W", 0.8327, 0.4996, 0.0548], ["S", 0.5004, 0.167, 0.9986], ["S", 0.4996, 0.1666, 0.1097], ["W", 0.9992, 0.8326, 0.0543], ["S", 0.6662, 0.4991, 0.9989], ["S", 0.6651, 0.4999, 0.1097], ["W", 0.999, 0.3344, 0.0542], ["S", 0.6658, 0.0004, 0.9985], ["S", 0.6662, 0.9992, 0.1092], ["O", 0.1638, 0.8191, 0.2777], ["B", 0.4328, 0.5507, 0.5523], ["O", 0.1958, 0.3326, 0.4513], ["B", 0.7539, 0.207, 0.2529], ["O", 0.9162, 0.5308, 0.4901], ["O", 0.7223, 0.8511, 0.5772], ["O", 0.3668, 0.15, 0.364], ["O", 0.5412, 0.3617, 0.508], ["O", 0.8388, 0.6481, 0.4386], ["O", 0.894, 0.432, 0.8371], ["Al", 0.9291, 0.4985, 0.7804], ["B", 0.0677, 0.5896, 0.6313], ["O", 0.0331, 0.4012, 0.4727], ["O", 0.9912, 0.0412, 0.807], ["Al", 0.4002, 0.576, 0.7452], ["B", 0.5275, 0.2365, 0.4939], ["O", 0.0992, 0.3364, 0.7798], ["O", 0.7413, 0.7459, 0.3847], ["B", 0.8831, 0.4281, 0.5814], ["O", 0.1331, 0.0828, 0.2277], ["O", 0.8384, 0.3497, 0.2478], ["B", 0.2392, 0.5162, 0.6688], ["O", 0.4572, 0.3552, 0.8862], ["O", 0.2171, 0.7002, 0.4396], ["B", 0.7956, 0.6616, 0.3943], ["B", 0.3856, 0.3973, 0.6736], ["B", 0.8577, 0.9423, 0.2936], ["O", 0.6025, 0.5298, 0.8105], ["B", 0.8498, 0.491, 0.3645], ["O", 0.5643, 0.9205, 0.5474], ["B", 0.7132, 0.7976, 0.6833], ["O", 0.2103, 0.8081, 0.8173], ["O", 0.0924, 0.6221, 0.7631], ["B", 0.5124, 0.4563, 0.4852], ["O", 0.5084, 0.1817, 0.4516], ["O", 0.7525, 0.8558, 0.8018], ["Al", 0.9209, 0.2318, 0.7814], ["B", 0.2523, 0.8522, 0.6249], ["O", 0.3669, 0.906, 0.4022], ["O", 0.4528, 0.4813, 0.7101], ["B", 0.8651, 0.9755, 0.788], ["O", 0.1443, 0.5145, 0.6344], ["B", 0.3041, 0.8387, 0.447], ["O", 0.8492, 0.4102, 0.3279], ["O", 0.3423, 0.4719, 0.7981], ["O", 0.8656, 0.3343, 0.7463], ["Al", 0.1222, 0.0907, 0.8484], ["B", 0.2749, 0.9501, 0.8259], ["Al", 0.5082, 0.2247, 0.6709], ["O", 0.0054, 0.195, 0.2102], ["O", 0.727, 0.7546, 0.7275], ["O", 0.8088, 0.0796, 0.5467], ["Al", 0.4319, 0.9575, 0.5385], ["B", 0.7277, 0.1525, 0.343], ["O", 0.5221, 0.5666, 0.2213], ["O", 0.4132, 0.9102, 0.2712], ["O", 0.7398, 0.8197, 0.3049], ["O", 0.5387, 0.6243, 0.3355], ["O", 0.2839, 0.5935, 0.7068], ["O", 0.4851, 0.7526, 0.2469], ["B", 0.43, 0.7984, 0.2809], ["O", 0.5098, 0.5568, 0.5139], ["B", 0.7468, 0.2634, 0.7164], ["O", 0.3063, 0.5615, 0.2057], ["B", 0.2098, 0.3577, 0.805], ["Al", 0.2731, 0.7107, 0.3799], ["O", 0.4022, 0.1001, 0.7224], ["O", 0.046, 0.0563, 0.9077], ["O", 0.4888, 0.4535, 0.4384], ["O", 0.7173, 0.1328, 0.2935], ["Al", 0.4303, 0.378, 0.8275], ["O", 0.1287, 0.6626, 0.3422], ["O", 0.8483, 0.0622, 0.7503], ["O", 0.8377, 0.192, 0.8352], ["O", 0.7201, 0.1326, 0.7001], ["O", 0.5257, 0.7381, 0.7663], ["B", 0.8303, 0.3001, 0.8565], ["O", 0.9913, 0.4428, 0.5519], ["B", 0.9505, 0.166, 0.5508], ["O", 0.7154, 0.1345, 0.2104], ["O", 0.8494, 0.1673, 0.363], ["B", 0.3108, 0.2152, 0.3426], ["B", 0.3066, 0.9607, 0.7065], ["O", 0.56, 0.1811, 0.6187], ["B", 0.2162, 0.3654, 0.328], ["O", 0.3097, 0.9597, 0.6588], ["B", 0.8801, 0.5497, 0.4457], ["O", 0.5337, 0.1577, 0.5356], ["B", 0.8962, 0.4496, 0.2826], ["B", 0.7077, 0.5471, 0.7878], ["B", 0.6158, 0.2315, 0.5767], ["O", 0.2983, 0.4904, 0.3071], ["O", 0.7232, 0.9292, 0.6796], ["O", 0.0316, 0.2052, 0.5106], ["O", 0.9948, 0.583, 0.2705], ["O", 0.2111, 0.0023, 0.853], ["Al", 0.3352, 0.4362, 0.416], ["O", 0.9473, 0.0433, 0.3251], ["B", 0.2968, 0.9243, 0.2688], ["O", 0.3989, 0.0365, 0.8022], ["O", 0.3065, 0.8752, 0.5825], ["B", 0.0981, 0.6865, 0.2986], ["O", 0.0143, 0.2208, 0.5935], ["O", 0.2883, 0.3223, 0.3628], ["B", 0.6956, 0.9503, 0.5563], ["O", 0.8774, 0.466, 0.4092], ["O", 0.3989, 0.7389, 0.3254], ["B", 0.4369, 0.6234, 0.2258], ["O", 0.6626, 0.3127, 0.706], ["O", 0.8185, 0.5676, 0.7678], ["O", 0.7573, 0.2722, 0.8984], ["Al", 0.4672, 0.0958, 0.3972], ["O", 0.2553, 0.1957, 0.2972], ["B", 0.6343, 0.7348, 0.6019], ["O", 0.2682, 0.4111, 0.6528], ["O", 0.9268, 0.5064, 0.6225], ["O", 0.4997, 0.6343, 0.5912], ["B", 0.4012, 0.6046, 0.3372], ["B", 0.6721, 0.7307, 0.3423], ["B", 0.1777, 0.7584, 0.7717], ["B", 0.2347, 0.1078, 0.26], ["O", 0.8882, 0.9675, 0.2462], ["B", 0.7611, 0.0379, 0.7088], ["O", 0.3205, 0.0529, 0.2543], ["B", 0.0888, 0.313, 0.4785], ["Al", 0.1623, 0.3829, 0.5952], ["O", 0.2255, 0.8523, 0.7341], ["O", 0.1333, 0.7272, 0.639], ["O", 0.2913, 0.4639, 0.5541], ["O", 0.748, 0.3419, 0.5683], ["B", 0.4124, 0.1398, 0.7722], ["O", 0.3398, 0.5825, 0.3858], ["B", 0.9812, 0.4572, 0.5026], ["O", 0.8092, 0.589, 0.3564], ["O", 0.6811, 0.7142, 0.6455], ["O", 0.4076, 0.2991, 0.655], ["O", 0.0741, 0.2941, 0.3278], ["O", 0.3397, 0.9117, 0.4871], ["B", 0.6608, 0.7779, 0.7656], ["O", 0.4258, 0.2623, 0.7829], ["B", 0.9569, 0.1679, 0.3393], ["B", 0.0087, 0.0833, 0.2292], ["O", 0.6201, 0.1375, 0.3681], ["O", 0.2223, 0.2716, 0.8383], ["H", 0.2672, 0.4629, 0.1992], ["H", 0.9106, 0.1799, 0.2066], ["H", 0.6535, 0.0353, 0.2159], ["H", 0.6058, 0.6175, 0.2402], ["H", 0.5494, 0.3827, 0.8978], ["H", 0.0143, 0.1123, 0.9254], ["H", 0.0933, 0.0274, 0.9312], ["H", 0.7698, 0.3573, 0.9126]]}, "structure_after_r2scan": {"lattice_angstrom": [[10.97, 0.0, 0.0], [-5.485, 9.5, 0.0], [0.0, 0.0, 28.215]], "sites_fractional": [["W", 0.1008, 0.6589, 0.0605], ["S", 0.7671, 0.3254, 0.0048], ["S", 0.7672, 0.326, 0.1163], ["W", 0.2686, 0.992, 0.0605], ["S", 0.9341, 0.6585, 0.0047], ["S", 0.9335, 0.6585, 0.1161], ["W", 0.1014, 0.1595, 0.0602], ["S", 0.7671, 0.8252, 0.0043], ["S", 0.7662, 0.8247, 0.116], ["W", 0.267, 0.4916, 0.0602], ["S", 0.9329, 0.1602, 0.0054], ["S", 0.9337, 0.1587, 0.1149], ["W", 0.4336, 0.8249, 0.0602], ["S", 0.1007, 0.4928, 0.0047], ["S", 0.1006, 0.4921, 0.1162], ["W", 0.4337, 0.325, 0.06], ["S", 0.1012, 0.9911, 0.0054], ["S", 0.1003, 0.9919, 0.1157], ["W", 0.6005, 0.6585, 0.0599], ["S", 0.2673, 0.3254, 0.0043], ["S", 0.2679, 0.3254, 0.1158], ["W", 0.7658, 0.9908, 0.0601], ["S", 0.4333, 0.6582, 0.0044], ["S", 0.4342, 0.6583, 0.1156], ["W", 0.6009, 0.1589, 0.0605], ["S", 0.2673, 0.825, 0.0048], ["S", 0.2677, 0.8253, 0.1162], ["W", 0.7673, 0.4918, 0.0602], ["S", 0.4347, 0.1586, 0.0046], ["S", 0.4342, 0.1591, 0.1161], ["W", 0.9327, 0.8245, 0.0603], ["S", 0.6005, 0.4913, 0.0043], ["S", 0.6007, 0.492, 0.1154], ["W", 0.9337, 0.3271, 0.0604], ["S", 0.5999, 0.9919, 0.0045], ["S", 0.5997, 0.9909, 0.1158], ["O", 0.2273, 0.8252, 0.2813], ["B", 0.4599, 0.5535, 0.5519], ["O", 0.2528, 0.3446, 0.452], ["B", 0.8216, 0.2102, 0.2506], ["O", 0.967, 0.5409, 0.4864], ["O", 0.7579, 0.8357, 0.5841], ["O", 0.4102, 0.1478, 0.3658], ["O", 0.5936, 0.3703, 0.5055], ["O", 0.8884, 0.6521, 0.4324], ["O", 0.865, 0.4545, 0.8269], ["Al", 0.8838, 0.4846, 0.7669], ["B", 0.1119, 0.6472, 0.6217], ["O", 0.0839, 0.4086, 0.4707], ["O", 0.9251, 0.0795, 0.8208], ["Al", 0.3833, 0.573, 0.7451], ["B", 0.5837, 0.2472, 0.4899], ["O", 0.0621, 0.3439, 0.7835], ["O", 0.7951, 0.7475, 0.3763], ["B", 0.9325, 0.4659, 0.5749], ["O", 0.1877, 0.0635, 0.2304], ["O", 0.9171, 0.3515, 0.246], ["B", 0.2477, 0.5405, 0.6652], ["O", 0.4274, 0.4116, 0.8906], ["O", 0.2774, 0.7041, 0.4415], ["B", 0.8457, 0.6614, 0.3872], ["B", 0.3718, 0.3997, 0.6712], ["B", 0.9005, 0.9424, 0.2887], ["O", 0.5752, 0.5275, 0.8063], ["B", 0.9014, 0.4883, 0.361], ["O", 0.6212, 0.9301, 0.5534], ["B", 0.7067, 0.7794, 0.6902], ["O", 0.1053, 0.7896, 0.8004], ["O", 0.0353, 0.6158, 0.7415], ["B", 0.5572, 0.4631, 0.4848], ["O", 0.5639, 0.1909, 0.4481], ["O", 0.7301, 0.8461, 0.8092], ["Al", 0.884, 0.223, 0.7881], ["B", 0.3082, 0.9091, 0.6234], ["O", 0.4241, 0.9084, 0.4028], ["O", 0.4317, 0.4716, 0.7111], ["B", 0.8162, 0.978, 0.7967], ["O", 0.1753, 0.5619, 0.6278], ["B", 0.3658, 0.8424, 0.4483], ["O", 0.9101, 0.4095, 0.3255], ["O", 0.3109, 0.47, 0.797], ["O", 0.8248, 0.3078, 0.7428], ["Al", 0.0685, 0.0994, 0.8542], ["B", 0.177, 0.9234, 0.819], ["Al", 0.4835, 0.2146, 0.6598], ["O", 0.0798, 0.1963, 0.211], ["O", 0.7174, 0.7439, 0.7358], ["O", 0.8689, 0.0519, 0.5445], ["Al", 0.5012, 0.979, 0.5385], ["B", 0.7761, 0.1512, 0.3403], ["O", 0.471, 0.4775, 0.2175], ["O", 0.4621, 0.8913, 0.2578], ["O", 0.7738, 0.8288, 0.2998], ["O", 0.5835, 0.6232, 0.3322], ["O", 0.2785, 0.6045, 0.7061], ["O", 0.4807, 0.692, 0.2398], ["B", 0.4603, 0.7713, 0.272], ["O", 0.54, 0.5496, 0.5159], ["B", 0.7052, 0.229, 0.7141], ["O", 0.2677, 0.5013, 0.2117], ["B", 0.1762, 0.3602, 0.8057], ["Al", 0.3261, 0.7155, 0.3803], ["O", 0.3345, 0.1034, 0.7318], ["O", 0.0243, 0.085, 0.9158], ["O", 0.5426, 0.4693, 0.4379], ["O", 0.7704, 0.1363, 0.2909], ["Al", 0.4022, 0.3878, 0.8309], ["O", 0.1766, 0.6664, 0.3457], ["O", 0.7962, 0.0457, 0.7557], ["O", 0.7807, 0.2099, 0.8358], ["O", 0.6908, 0.1059, 0.6943], ["O", 0.5109, 0.732, 0.7679], ["B", 0.7866, 0.3306, 0.8513], ["O", 0.0444, 0.4627, 0.5495], ["B", 0.9968, 0.1688, 0.549], ["O", 0.784, 0.137, 0.2084], ["O", 0.892, 0.1572, 0.3618], ["B", 0.3587, 0.2152, 0.3432], ["B", 0.2887, 0.9797, 0.7083], ["O", 0.586, 0.2405, 0.6105], ["B", 0.2609, 0.3621, 0.3285], ["O", 0.3463, 0.0111, 0.6615], ["B", 0.9277, 0.5536, 0.4412], ["O", 0.5992, 0.1748, 0.5313], ["B", 0.9654, 0.4513, 0.2811], ["B", 0.6561, 0.518, 0.7767], ["B", 0.6608, 0.2655, 0.572], ["O", 0.3403, 0.4854, 0.3066], ["O", 0.7061, 0.9047, 0.6832], ["O", 0.0809, 0.2142, 0.5094], ["O", 0.0617, 0.5871, 0.2706], ["O", 0.1078, 0.971, 0.8457], ["Al", 0.3874, 0.4442, 0.4144], ["O", 0.9938, 0.0412, 0.3202], ["B", 0.3578, 0.9225, 0.2661], ["O", 0.3167, 0.0086, 0.8076], ["O", 0.3901, 0.9427, 0.5869], ["B", 0.1562, 0.6911, 0.3006], ["O", 0.0447, 0.2429, 0.5904], ["O", 0.3357, 0.3229, 0.363], ["B", 0.7468, 0.9408, 0.5602], ["O", 0.9235, 0.4642, 0.4068], ["O", 0.4423, 0.7353, 0.3197], ["B", 0.404, 0.5532, 0.2251], ["O", 0.6073, 0.262, 0.7055], ["O", 0.748, 0.5176, 0.7504], ["O", 0.7134, 0.3235, 0.8916], ["Al", 0.5185, 0.0977, 0.395], ["O", 0.3082, 0.1957, 0.2973], ["B", 0.6589, 0.7215, 0.6074], ["O", 0.2706, 0.4334, 0.6486], ["O", 0.975, 0.5734, 0.6069], ["O", 0.5271, 0.6267, 0.5928], ["B", 0.4464, 0.6052, 0.3339], ["B", 0.7162, 0.7336, 0.3363], ["B", 0.1166, 0.7494, 0.7553], ["B", 0.2941, 0.1037, 0.2619], ["O", 0.9406, 0.964, 0.242], ["B", 0.7282, 0.0145, 0.7102], ["O", 0.3879, 0.057, 0.2576], ["B", 0.1428, 0.3227, 0.4779], ["Al", 0.1747, 0.4175, 0.5866], ["O", 0.2057, 0.8474, 0.7218], ["O", 0.1825, 0.7854, 0.6294], ["O", 0.3178, 0.4891, 0.5502], ["O", 0.8012, 0.364, 0.5668], ["B", 0.3559, 0.1281, 0.7811], ["O", 0.3912, 0.5888, 0.3837], ["B", 0.0348, 0.4702, 0.4988], ["O", 0.8588, 0.5839, 0.3509], ["O", 0.6913, 0.697, 0.6534], ["O", 0.3881, 0.2993, 0.651], ["O", 0.1193, 0.289, 0.3289], ["O", 0.4042, 0.9157, 0.4886], ["B", 0.644, 0.7655, 0.7718], ["O", 0.4058, 0.2566, 0.7974], ["B", 0.0013, 0.1612, 0.3378], ["B", 0.0699, 0.0759, 0.2287], ["O", 0.6679, 0.1415, 0.364], ["O", 0.1888, 0.2723, 0.8383], ["H", 0.2156, 0.3997, 0.2089], ["H", 0.9877, 0.1855, 0.2055], ["H", 0.7114, 0.0409, 0.214], ["H", 0.5628, 0.5221, 0.2319], ["H", 0.5206, 0.4709, 0.9025], ["H", 0.9893, 0.1364, 0.9349], ["H", 0.0599, 0.0417, 0.939], ["H", 0.73, 0.4148, 0.9008]]}, "definitions": "The barrier for holes is the channel's valence edge less the insulator's, and that for electrons is the insulator's conduction edge less the channel's. By our own rule, the glass's valence edge passes over one filled level for every 20 anions, which in oxides usually puts it 0.2 to 0.7 eV under the highest, and with nitrogen can put it further. Its conduction edge passes over up to as many empty levels that are spread over fewer than ten atoms.", "run_times": ["r²SCAN and HSE06 on the channel in our DFT code, 2 runs (3 to 12 atoms): 22 to 28 s each on 16 vCPUs (AMD EPYC, Intel Xeon).", "melt, quench and vibrations of the glass with PET-MAD, 6 runs (125 atoms): 2,141 to 2,921 s each on 4 vCPUs (AMD EPYC).", "r²SCAN relaxation of the glass in our DFT code, 6 runs (125 atoms): 354 to 1,582 s each on 16 vCPUs (AMD EPYC, Intel Xeon).", "levels of the glass in our DFT code, once with HSE06 and twice with dielectric-dependent PBE0, 6 runs (125 atoms): 179 to 398 s each on 16 vCPUs (AMD EPYC, Intel Xeon).", "melt and quench of the film with PET-MAD, 16 runs (152 atoms): 2,791 to 3,656 s each on 4 vCPUs (AMD EPYC).", "relaxation of the sheet on the film with PET-MAD and D3, 16 runs (188 atoms): 478 to 703 s each on 4 vCPUs (AMD EPYC).", "r²SCAN+rVV10 relaxation of the stack in our DFT code, 16 runs (188 atoms): 52 to 246 s each on 16 vCPUs (AMD EPYC, Intel Xeon)."]}